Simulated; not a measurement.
{"formula": "PrRuSn", "space_group": "Pnma", "property": "surface energy and work function", "of": {"face": "(0 0 1)", "termination": "Pr, with Sn at 1.45 Å beneath it as cut"}, "method": {"name": "r²SCAN on a slab", "program": "our DFT code", "known_error": "In our r²SCAN tests, work functions were 0.2 eV too low on average and up to 0.7 (37 faces of 16 crystals), and five elements' mean surface energies within 21% of measurement; compounds' are untested."}, "notes": ["The surface stress is rough: in our test on one face of a metal, it went from 0.8 to 1.9 N/m with the mesh and the thickness.", "The cut isn't flat, but goes round some atoms.", "The cut breaks 16.0 Pr–Pr (3.74 to 3.95 Å), 16.0 Pr–Sn (3.26 to 3.43 Å), 5.3 Pr–Ru (3.05 Å) and 5.3 Ru–Sn (2.70 Å) bonds per nm², for the two new faces together.", "The slab is bare and stoichiometric. A learned potential (PET-OMat) chose its cut and starting positions, from which r²SCAN relaxed it. A reconstruction may have been missed, and no other thickness was tried.", "The values leave out spin–orbit coupling.", "The remaining notes are on the crystal's structure and ground state.", "A real form can lie above another if it is made at high pressure or temperature. DFT can also misrank two forms, as r²SCAN puts rutile above anatase, and hcp Co above bcc.", "Pr is calculated as trivalent, with its 4f electrons held in the core, so their moment and levels are left out. Its PAW file is pslibrary's, regenerated with an added f projector that was set by agreement with VASP.", "The ground state's values with spin–orbit coupling are our DFT code's without it, plus the changes that VASP finds in r²SCAN, since our DFT code can't add it with our PAW files that hold 4f electrons in the core."], "caution": "The crystal's structure or ground state is in some doubt; see the notes after the results.", "values": {"surface_energy_J_per_m2": 1.31, "work_function_eV": 2.33, "tensile_surface_stress_averaged_over_directions_N_per_m": 0.9, "outer_atoms_move_out_from_slab_middle_A": {"Pr": -0.35}}, "structure": {"cell": {"a": 7.696, "b": 4.864, "c": 7.352}, "sites": [["Pr", "4c", 0.0334, 0.25, 0.1904], ["Ru", "4c", 0.3506, 0.25, 0.9417], ["Sn", "4c", 0.1941, 0.25, 0.6129]], "relaxed_in": "r²SCAN", "starting_structure": "a calculated one from the Materials Project", "slab": {"atoms": 24, "thickness_A": 14.7, "surface_cell": {"a": 4.86, "b": 7.7, "gamma": 90.0}}}, "ground_state": {"method": "r²SCAN", "program": "our DFT code", "energy_above_hull_meV_per_atom": 58, "magnetic_order_without_4f_moments": "none"}, "notes_on_the_results": {"notes": ["The remaining notes are on the crystal's structure and ground state.", "Another structure of this formula, one built by analogy with a form of PrRuGe, in space group P4/nmm, lies 21 meV per atom below the crystal."]}, "run_times": {"this_property": ["The learned potential PET-OMat, first guess at the structure, which DFT may not use (12 atoms): 16 s on 4 vCPUs (Intel Xeon).", "The learned potential PET-OMat, screening and relaxations of candidate slabs, 3 runs (at most 112 atoms): from 41 s (1 face) to 4.7 min (15 faces) on 16 vCPUs (AMD EPYC), summing to 6.2 min.", "Our DFT code, r²SCAN relaxation in a fixed cell, 3 runs (24 atoms, cell with vacuum): from 27 s (40 k-points, 5 steps) to 49 s (40 k-points, 6 steps) on 16 vCPUs (AMD EPYC), summing to 1.9 min.", "Our DFT code, r²SCAN single point, 6 runs: from 15 s (12 atoms, 864 k-points) to 59 s (24 atoms, 96 k-points, cell with vacuum) on 16 vCPUs (AMD EPYC), summing to 3.4 min.", "Together these used 3.1 vCPU-hours.", "These runs were for 3 cuts of its faces together."]}}